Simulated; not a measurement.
{"formula": "Hf2ZrNi4As4", "space_group": "Pm", "property": "orbital make-up of the electronic states", "method": {"name": "r²SCAN, with Löwdin's projections of the states", "program": "our DFT code", "known_error": "In our tests on 61 crystals, our DFT code and VASP agreed within 0.05 eV on a centre and 1 point on a share nine times in ten, but another choice of orbitals often changes a share by 10 to 60% of itself, and typically moves a centre by 0.1 eV, or by 0.3 for an early metal's d and 0.7 for a metal's p."}, "notes": ["Our DFT code projects the states on free atoms' orbitals, made orthogonal by Löwdin's method, and our own script averages over energy, so counts and shares are approximate.", "A shell's centre is the mean energy of the middle 80% of its filled states, over all its element's atoms, and its marks are the means around their 10% and 90% points. Its count includes its share of the bonds, so a formally empty shell has one too.", "Energies are from the Fermi level, and states are counted down to −12 eV, or −17 for Hf 5d, Zr 4d, As 4s and As 4p. A shell may have gaps between its marks, so its centre is a mean and needn't be a level. Weight in a distant band can pull a mark far out, and the centre too.", "Densities of states are of both spins, and are converged to about 5%, except beside narrow peaks and in dips. Those at the Fermi level are averaged over about 0.1 eV, so beside a steep edge they take in its tail.", "The rest of the states lies in shells that aren't named, such as most elements' outer s, or in no orbital, as between the atoms. Most metals' empty p shells aren't projected on, so their neighbours' counts and shares take in part of that weight.", "These states are calculated without spin–orbit coupling, which would split Hf 5d."], "structure": {"cell": {"a": 6.415, "b": 3.8, "c": 7.185, "beta": 89.96}, "sites": [["Hf", "1a", 0, 0, 0], ["Hf", "1b", 0.0497, 0.5, 0.6231], ["Zr", "1a", 0.5085, 0, 0.1362], ["Ni", "1a", 0.382, 0, 0.7559], ["Ni", "1a", 0.9111, 0, 0.3747], ["Ni", "1b", 0.1633, 0.5, 0.2535], ["Ni", "1b", 0.6824, 0.5, 0.8728], ["As", "1a", 0.289, 0, 0.4406], ["As", "1a", 0.753, 0, 0.6832], ["As", "1b", 0.2964, 0.5, 0.935], ["As", "1b", 0.7893, 0.5, 0.2118]], "relaxed_in": "r²SCAN", "starting_structure": "a calculated one from the Open Quantum Materials Database"}, "values": {"filled_shells": {"Hf 5d": {"electrons_per_atom": 3.2, "centre_eV": -3.34, "lower_mark_eV": null, "upper_mark_eV": -0.8}, "Zr 4d": {"electrons_per_atom": 3.2, "centre_eV": -3.11, "lower_mark_eV": null, "upper_mark_eV": -0.7}, "Ni 3d": {"electrons_per_atom": 8.9, "centre_eV": -2.31, "lower_mark_eV": -4.1, "upper_mark_eV": -1.1}, "As 4s": {"electrons_per_atom": 1.5, "centre_eV": -12.34, "lower_mark_eV": -13.2, "upper_mark_eV": -8.5}, "As 4p": {"electrons_per_atom": 3.8, "centre_eV": -4.53, "lower_mark_eV": -6.6, "upper_mark_eV": -1.6}}, "states_at_the_fermi_level_per_eV_per_atom": 0.16, "mean_states_per_eV_per_atom_in_ranges_from_the_fermi_level": {"−1.5 to 0 eV": 0.62, "−0.3 to 0 eV": 0.17, "0 to 0.3 eV": 0.5, "0 to 1.5 eV": 0.47}, "shares_at_the_fermi_level_percent": {"Ni 3d": 39, "Hf 5d": 25, "As 4p": 16, "Zr 4d": 14, "As 4s": 1, "the rest": 5}, "states_at_the_fermi_level_per_eV_per_atom_of_its_element": {"Hf 5d": 0.22, "Zr 4d": 0.25, "Ni 3d": 0.17, "As 4s": 0.006, "As 4p": 0.068}}, "ground_state": {"method": "r²SCAN", "program": "our DFT code", "energy_above_hull_meV_per_atom": 18, "magnetic_order": "none"}, "notes_on_the_results": {"notes": ["Part of Hf 5d lies far down, among the s bands, which pull its lower mark down to −8.8 eV, so that isn't given as a value.", "Part of Zr 4d lies far down, among the s bands, which pull its lower mark down to −8.2 eV, so that isn't given as a value.", "Within 1.5 eV of the Fermi level the density of states, per eV and atom and averaged over about 0.1 eV, is highest (1.07) at −0.70 eV. Within 1.5 eV of the Fermi level it is lowest (0.14) at −0.05 eV."]}, "run_times": {"this_property": ["Our DFT code, r²SCAN single point with density of states (11 atoms, 270 k-points, 1,530-point k-mesh for the density of states): 1.9 min on 16 vCPUs (AMD EPYC)."]}}